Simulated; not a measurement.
{"formula": "Sr2NiRhSn4", "space_group": "Amm2", "property": "optical response and colour of a metal", "method": {"name": "r²SCAN", "program": "dft", "known_error": "In our tests on 21 metals, its reflectance near 633 nm missed the measured one by 4 percentage points in the median, but by 19 to 28 in copper, TiN and AuAl₂, and in an earlier test by 38 in VN."}, "notes": ["The spectrum is that of independent particles, without local fields or spin–orbit coupling. The free electrons' damping isn't calculated, but taken as 0.1 eV. The transitions between bands are smeared by 0.1 eV, and their lifetimes, which would smooth peaks and dips, are left out.", "A reflectance is a flat surface's at normal incidence, and the colour is that of its mirror reflection in daylight. They and ε are means over polarisations. The film is free-standing and has that mean ε, and the sunlight is AM1.5G. The sphere is far smaller than the wavelength, and a value for a range is a mean over photon energy. The dip is the lowest clear local minimum from 390 to 750 nm, and its place is only rough.", "The lowest plasmon is taken as the first energy at which ε₁ rises through zero with an ε₂ under 2, or under 5 if that zero is sharp. The strongest peak of energy loss can lie far higher. Over 8 eV ε₁ often grazes zero, so the plasmon can be many eV wide, and another zero could have counted. Its energy hasn't been tested against measurement."], "structure": {"cell": {"a": 7.552, "b": 4.302, "c": 11.921}, "sites": [["Sr", "2a", 0, 0, 0], ["Sr", "2b", 0.5, 0, 0.1116], ["Ni", "2a", 0, 0, 0.2714], ["Rh", "2b", 0.5, 0, 0.8401], ["Sn", "4c", 0.1955, 0, 0.7142], ["Sn", "4c", 0.2962, 0, 0.3946]], "relaxed_in": "r²SCAN", "starting_structure": "a calculated one from the Open Quantum Materials Database"}, "values": {"unscreened_plasma_energy_of_free_electrons_eV": 4.29, "least_unscreened_plasma_energy_over_polarisations_eV": 3.58, "polarisation_of_plasmon_and_onset": "along a", "lowest_plasmon_eV": 12.75, "interband_onset_eV": null, "reflectance_percent": {"450 nm": 45, "550 nm": 41, "633 nm": 42, "650 nm": 42}, "permittivity_at_633_nm": {"ε1": 2.1, "ε2": 11}, "dip_in_reflectance": {"wavelength_nm": 590, "reflectance_percent": 40}, "interband_ε2": {"0.5 eV": 46, "0.75 eV": 23, "1 eV": 25, "1.25 eV": 17, "1.5 eV": 13, "2 eV": 11, "3 eV": 13, "5 eV": 8.0}, "colour_CIELAB": {"L*": 70, "a*": 1, "b*": -3, "C*": 3}, "sunlight_absorbed_by_an_opaque_piece_percent": 47, "daylight_through_a_10_nm_film_percent": 35, "width_of_hyperbolic_range_eV": 0.0, "absorption_of_a_small_sphere_in_water_um2_per_um3": {"400 to 700 nm": 17, "700 to 1350 nm": 9.0}, "mean_interband_ε2_from_800_to_2500_nm": 22}, "ground_state": {"method": "r²SCAN", "program": "dft", "energy_above_hull_meV_per_atom": 15, "magnetic_order": "none"}, "notes_on_the_results": {"notes": ["The free electrons' plasma energy is 4.29 eV (4.8 along a, 4.4 along b and 3.6 along c). The plasmon is given for light polarised along a, where the crystal conducts best. That polarisation's ε₁ first rises through zero at 1.71 eV, but with an ε₂ of 10 that is too damped to count as a plasmon. The lowest zero that is sharp, or has little loss, is the plasmon at 12.75 eV.", "Up to 8 eV, the mean ε₂ of the transitions between bands has a local peak of 13 at 2.8 eV. For light polarised along a, the ε₂ of the transitions between bands is already over 1 at 0.3 eV, the lowest energy that is looked at, so no onset is given. A clear window, in which it stays under 1 just above the plasmon, is looked for only where the plasmon lies under 5 eV.", "At 633 nm, depending on the polarisation, it reflects 40% along a, 42% along b and 43% along c, a contrast of 3 points.", "The absorption of a small sphere of it in water has no strong, clear peak between 0.5 and 5 eV, but rises to 61 μm² per μm³ by 5 eV. The sphere's plasmon needs ε₁ near −3.5 and a small ε₂.", "From 2.99 eV to 4.37 eV, ε₁ is negative for one polarisation and positive for another, and that is the widest of several such stretches. But to count as hyperbolic it has to be larger in size than ε₂ in both, and no such range is 0.05 eV wide. Within that stretch it comes nearest at 4.12 eV, where ε is −3.5 + 10i along a, −0.16 + 9.2i along b and 2.1 + 8.4i along c."]}, "run_times": {"this_property": ["r²SCAN single point with independent-particle optics (8 atoms, 324 k-points, 132 bands, k·p interpolation between the k-points): 2.6 min on 4 vCPUs (AMD EPYC)."]}}